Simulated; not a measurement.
{"fragment": "CCHCHCC", "formula": "C5H2", "face": "NiAl(110)", "about": "Part of a network of reactions for the thermal atomic layer deposition of NiAl on itself. The slab was cut from the crystal at rev-vdW-DF2's lattice (a = 2.881 Å), and is 6.2 Å thick, with its lowest 50% of atoms held and Al and Ni outermost. In rev-vdW-DF2 it had the lowest surface energy of 8 endings of 5 low-index faces that aren't polar, each in its smallest cell, at chemical potentials midway between those of the film's equilibria with its two neighbouring solids. In rev-vdW-DF2's tests of this slab with Cl, CO and an adatom, a finer k-mesh than the energies' moved an energy of adsorption by up to 0.02 eV (1.2%), a wider cell (where the site was the same) by 0.01 eV (1.1%), and more held layers by 0.04 eV (2.9%), where the percentages are of those energies' mean size.", "method": "Plane-wave PAW DFT. rev-vdW-DF2 made the structures and vibrations, from starts that learned potentials proposed, and r²SCAN+rVV10, optB88-vdW and RPBE are single points on those structures. optB88-vdW is close kin to rev-vdW-DF2, so their agreement shows little, and RPBE has no dispersion, so it binds large fragments too weakly. A star marks what is adsorbed. Each fragment is alone in its cell on a clean face, where a film that grows is crowded and rough. Energies are electronic, with no zero-point energy unless they say so. The slab is Al32Ni32, with its lowest 32 atoms held, in a cell of 0.94 nm² by 22.5 Å, with a dipole correction. Its k-mesh is 2×2 shifted for structures and 3×3 for energies, which are extrapolated from a Gaussian smearing of 0.2 eV. Each energy had a search for lower electronic states. rev-vdW-DF2's also tested for a magnet, and the other methods have spin only where it found one. Free molecules and solids were relaxed in rev-vdW-DF2 too, in cells and meshes of their own, and each method has one cutoff for them and the slab. Atoms count as bonded within 1.22 times the sum of their covalent radii plus 0.1 Å, and hollows of different stacking aren't told apart. Wavenumbers are with the slab held still, so by the reduced mass the stretch of a bond to one of its atoms is too low, by up to about half where that atom is much the lighter.", "search": "The learned potential PET-MAD relaxed 64 starts, which were made by docking it at random sites. It then tried 32 changes to the lowest. Another learned potential relaxed 96 more starts. DFT relaxed 5 of the proposed structures.", "known_errors": ["Against 9 binding energies of H, O and small molecules on Ru, Rh and Ir, derived from measurements, the mean absolute error was 0.33 eV (29% of the mean size) in rev-vdW-DF2, 0.49 (43%) in r²SCAN+rVV10, 0.33 (29%) in optB88-vdW and 0.29 (25%) in RPBE. In rev-vdW-DF2, all of them were too strong. RPBE's error is mostly that of NH₃ and two alkanes, which it binds too weakly or not at all. In rev-vdW-DF2, 7 differences between them of over 0.2 eV (0.61 on average) were 25% off, and 100% had the right sign. So rev-vdW-DF2 missed our pass mark (0.2 eV and 25%, with differences under 50% off and 85% right in sign). Trends between faces are barely tested. No measured case had a halogen, a precursor or a large ligand, or was on Mo or a compound.", "A random 75 early fragments were searched again, about three times as hard and from another seed. In rev-vdW-DF2 that found a state over 0.1 eV lower (3% of a mean formation energy) in 6 of them, by at most 0.8 eV. The larger ones among them had had about 50 to 65 starts on PET-MAD, where later ones have 112."], "first_starts_that_became_something_else_on_PET-MAD": {"cyclo[CCCCHCH]*": 4, "CHCCHCC*": 1}, "formation_energy_eV": {"reaction": "5 CH4(g) → CCHCHCC* + 9 H2(g)", "rev-vdW-DF2": 7.39, "r²SCAN+rVV10": 8.07, "optB88-vdW": 7.34, "RPBE": 8.82, "range": "1.48 eV, 19% of their mean size (0.73 eV without RPBE)", "signs": "agree"}, "in_rev-vdW-DF2": {"bonded": "C to 1 Al and 2 Ni; C to 1 Al; C to 2 Al and 2 Ni", "bonds_to_the_slab_Å": {"C1–Ni(s)": [1.98, 1.98], "C1–Al(s)": [2.1], "C2–Al(s)": [2.34], "C7–Ni(s)": [1.97, 1.97], "C7–Al(s)": [2.09, 2.14]}, "own_bonds_Å": {"C1–C2": 1.28, "C2–C3": 1.38, "C3–H4": 1.09, "C3–C5": 1.4, "C5–H6": 1.1, "C5–C7": 1.44}, "bader_charge_e": -2.12, "bader_charges_e": {"C1": -0.56, "C2": -0.42, "C3": 0.06, "H4": 0.06, "C5": -0.0, "H6": 0.04, "C7": -1.28}, "work_function_eV": {"clean": 4.89, "with_it": 4.4}, "d_band_centre_of_the_bonded_atoms_when_clean_eV": -1.53, "largest_move_of_a_slab_atom_Å": 0.33, "wavenumbers_cm-1": "82 204 212 266 282 329 440 451 472 540 716 732 883 978 1074 1161 1349 1366 1816 3000 3071", "poses_and_their_eV_above_it_on_the_structures_mesh": [["C to 1 Al and 2 Ni; C to 1 Al; C to 2 Al and 2 Ni", 0.0], ["C to 2 Al and 2 Ni; C to 1 Ni; C to 1 Al and 2 Ni", 0.03], ["C to 1 Al and 2 Ni; C to 1 Ni; C to 2 Al and 2 Ni", 0.05]], "structure_Å": "C1 0.00 0.00 1.22; C2 -0.73 0.52 2.13; C3 -1.64 1.17 2.94; H4 -1.56 1.11 4.02; C5 -2.68 1.90 2.34; H6 -3.38 2.40 3.03; C7 -2.88 2.04 0.93; Al(s) -1.34 0.95 -0.09; Ni(s) 1.28 0.71 -0.10; Ni(s) -0.24 -1.45 -0.10; Al(s) -4.43 3.13 0.05; Ni(s) -1.82 3.40 -0.03; Ni(s) -3.82 0.58 -0.03"}, "run_times": ["a search for a fragment's poses with the learned potential PET-MAD (71 atoms): 198 s on 16 vCPUs (AMD EPYC).", "relaxations with a learned potential, and not DFT (71 atoms): 21 s on one shared H100.", "rev-vdW-DF2 relaxation of a slab, 6 runs (64 to 71 atoms): 23 to 64 s each on 16 vCPUs (AMD EPYC).", "rev-vdW-DF2 single point on a slab, with a search for lower electronic states, 4 runs (64 to 71 atoms): 11 to 148 s each on 16 vCPUs (AMD EPYC).", "r²SCAN+rVV10 single point on a slab, with a search for lower electronic states, 2 runs (64 to 71 atoms): 69 to 71 s each on 16 vCPUs (AMD EPYC).", "optB88-vdW single point on a slab, with a search for lower electronic states, 2 runs (64 to 71 atoms): 18 to 27 s each on 16 vCPUs (AMD EPYC).", "RPBE single point on a slab, with a search for lower electronic states, 2 runs (64 to 71 atoms): 17 to 22 s each on 16 vCPUs (AMD EPYC).", "rev-vdW-DF2 force constants of an adsorbate by finite differences in the DFT code, 2 runs (71 atoms): 151 to 176 s each on 16 vCPUs (AMD EPYC)."]}